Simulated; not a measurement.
{"formula": "V6AuAl", "space_group": "Pm-3", "property": "electric field gradients and quadrupole couplings", "method": {"name": "r²SCAN", "program": "dft", "known_error": "In our tests on 74 crystals, none a known magnet or with a U, 83 quadrupole couplings lay typically 10% from the measured ones, but small ones can be far off, and in four salts with nearly degenerate d orbitals Fe's Mössbauer splittings were mostly 1.6 to 3 times too large."}, "notes": ["The gradients are for atoms at rest. Vzz is the tensor's principal value of largest size. A coupling is the size of eQVzz/h, for the isotope's tabulated quadrupole moment Q (Stone, IAEA, INDC(NDS)-0833, 2021).", "Spin–orbit coupling is left out, which can move the gradients at and beside Au. In our tests it moved some heavy elements' by next to nothing, and Bi's in Bi₂Se₃ by over half.", "The gradients are those of the magnetic state, whose order, uneven filling of the orbitals or slight distortion can give a site a gradient or an asymmetry that the structure's symmetry forbids. Where it makes a site's atoms differ, the largest is given. An NQR line leaves out the hyperfine field of that order, which would split it.", "The remaining notes are on the crystal's structure and ground state.", "r²SCAN can give a metal moments that are too large, or that the real one lacks, and can choose the wrong order."], "caution": "Some of these results are doubtful; see the notes after them.", "structure": {"cell": {"a": 4.85}, "sites": [["V", "6f", 0.2521, 0, 0.5], ["Au", "1a", 0, 0, 0], ["Al", "1b", 0.5, 0.5, 0.5]], "relaxed_in": "r²SCAN", "starting_structure": "a calculated one from the Open Quantum Materials Database"}, "values": {"sites": {"V": {"Vzz_1e21_V_per_m2": -0.96, "asymmetry": 0.79, "Vzz_axis": "at 86° to its shortest bond (to V)", "isotope": "51V", "quadrupole_coupling_size_MHz": 1.21, "highest_NQR_line_MHz": 0.241}, "Au": {"Vzz_1e21_V_per_m2": null}, "Al": {"Vzz_1e21_V_per_m2": 0.34, "asymmetry": 0.0, "isotope": "27Al", "quadrupole_coupling_size_MHz": 1.2, "highest_NQR_line_MHz": 0.36}}}, "ground_state": {"method": "r²SCAN", "program": "dft", "energy_above_hull_meV_per_atom": 39, "magnetic_order": "antiferromagnetic"}, "notes_on_the_results": {"notes": ["In 10²¹ V/m², Vzz comes out as +3.25 (asymmetry 0.00) at Au. That isn't given as a value, since this run lacks the harder PAW data that we use for that element.", "By Löwdin's projections, V's d orbitals hold 4.00 electrons, and dxy + dx²−y² − (dxz + dyz)/2 − dz² is +0.15, with z along the axis of Vzz. These counts move charge from anions to cations, so they compare only between sites with like neighbours, and to about 0.03 electron. A positive imbalance makes Vzz more positive, but uneven p orbitals, which aren't counted, often outweigh it.", "At Al, a coarser mesh of k-points may change the gradient by up to a quarter, or by 0.04 × 10²¹ V/m² where it is small.", "The remaining notes are on the crystal's structure and ground state.", "In its magnetic order, a distortion strains the crystal by up to 1.0% and shifts atoms by up to 0.03 Å, which is averaged out in the structure that is given."]}, "run_times": {"this_property": ["r²SCAN single point with electric field gradients, 2 runs (8 atoms, spin-polarised): 94 s (2,000 k-points) and 2.9 min (3,456 k-points) on 16 vCPUs (AMD EPYC).", "r²SCAN single point (8 atoms, 864 k-points, spin-polarised): 68 s on 16 vCPUs (AMD EPYC).", "Together these used 89 vCPU-minutes."]}}